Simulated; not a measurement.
{"step": "Ir(CH2CHCH2)(CO)3* → Ir(CO)3* + CH2CHCH2*", "covered_by": "H*, 10 in the cell, or 5.5 a nm²", "face": "Ir(211)", "about": "Part of a network of reactions for the thermal atomic layer deposition of Ir on itself. The slab was cut from the crystal at rev-vdW-DF2's lattice (a = 3.859 Å), and is 8.5 Å thick, with its lowest 50% of atoms held. It has (111) terraces three atoms wide, between (100) steps. In rev-vdW-DF2's tests of this slab with Cl, CO and an adatom, a finer k-mesh than the energies' moved an energy of adsorption by up to 0.008 eV (0.4%), a wider cell (where the site was the same) by 0.009 eV (0.5%), and more held layers by 0.02 eV (1.2%), where the percentages are of those energies' mean size.", "method": "Plane-wave PAW DFT in our DFT code. rev-vdW-DF2 made the structures and vibrations, from starts that learned potentials proposed, and r²SCAN+rVV10, optB88-vdW and RPBE are single points on those structures. optB88-vdW is close kin to rev-vdW-DF2, so their agreement shows little. RPBE has no dispersion, so it binds large fragments too weakly, to the slab and to each other. A star marks what is adsorbed. Energies are electronic, with no zero-point energy unless they say so. PET-MAD ran with D3 dispersion. The slab is Ir120, with its lowest 60 atoms held, in a cell of 1.82 nm² by 27.5 Å, with a dipole correction. Its k-mesh is 2×2 shifted for structures and 2×2 shifted for energies, which are extrapolated from a Gaussian smearing of 0.2 eV. Each energy had a search for lower electronic states. rev-vdW-DF2's also tested for a magnet, and the other methods have spin only where it found one. In a bond or a structure the slab's atoms are marked (s) and the layer's (l), and z is from the slab's highest atom under the layer alone. Atoms count as bonded within 1.22 times the sum of their covalent radii plus 0.1 Å, and hollows of different stacking aren't told apart. Wavenumbers are with the slab held still, so by the reduced mass the stretch of a bond to one of its atoms is too low, by up to about half where that atom is much the lighter. The layer is held still too, so the stretch of a heavy atom's bond to one of its light atoms can be several times too low. The layer's copies are spectators, and whatever the equation names is added to them. Every structure has that same count, which stay whole on the slab but are arranged anew, and its energy is taken against the layer alone, as its own search arranged it, which needn't be the lowest way. What is added can squeeze the spectators into the rest of a small cell, which can cost more than on a wide face at this coverage. Only a metal atom that is added, bare or in a complex, may bond to spectators, and not if one of its ligands is their like. Any other bond to one counts as another species, and so as another step. Whether such a layer would form, or last at a process's temperature, isn't tested here. Each reactant and product is at its lowest found, in a cell of its own with the whole layer. But Ir(CH2CHCH2)(CO)3* was sought by landing the free molecule, so a lower form may lie behind a barrier. A path may pass through such a form, and the values still count from the given one.", "the_layer_alone_in_rev-vdW-DF2": {"copies_by_their_bonds": {"H to 2 Ir": 10}}, "search": "The learned potential PET-MAD began 32 scans, tried tops in 160 further arrangements of the spectators, and refined the lowest. Another search began from a low pose of Ir(CH2CHCH2)(CO)3* that DFT had relaxed. DFT tried only the lowest few paths, and a lower one may exist. Moves between sites, of the spectators too, are taken to be faster than the step.", "known_errors": ["Against 15 barriers of small molecules on Ru, Rh, Ir and NiAl, derived from measurements (three are those of functionals that match molecular beams, one of them RPBE), the mean absolute error was 0.41 eV (46% of the mean size) in rev-vdW-DF2, 0.50 (55%) in r²SCAN+rVV10, 0.35 (39%) in optB88-vdW and 0.16 (18%) in RPBE. On average rev-vdW-DF2 put the 7 from the gas 0.56 eV (77%) too low, the 5 splittings on the surface 0.29 eV (31%) too low and the 3 recombinations 0.28 eV (22%) too high. In rev-vdW-DF2, 29 differences between them of over 0.2 eV (0.87 on average) were 58% off, and 86% had the right sign. So rev-vdW-DF2 missed our pass mark (0.2 eV and 25%, with differences under 50% off and 85% right in sign). RPBE met it. Trends between faces are barely tested. No measured case had a halogen, a precursor or a large ligand, or was on Mo or a silicide.", "In all 26 whole reactions that were checked against tabulated enthalpies (of metal halides, carbonyls and RuO₄), all four methods put the way from the gaseous precursor to the film too far uphill, by a mean 1.6 to 1.9 eV a molecule (47% to 57% of the mean size). Their spread doesn't show this error, and how it's shared among the steps is unknown.", "That check is of clean faces. Among spectators only two values were checked, water's binding among O on Ru and CO's barrier to burning among O on Rh (with 0.44 of a layer, against the measured 0.5), and the mean absolute error was 0.18 eV (20% of the mean size) in rev-vdW-DF2, 0.33 (37%) in r²SCAN+rVV10, 0.18 (21%) in optB88-vdW and 0.27 (30%) in RPBE. These are too few for a pass.", "A lower arrangement may exist. A fragment that is no step's reactant has seldom had such a start.", "Of 161 random states and tops on covered faces, a search twice as long from another seed found one lower by over 0.1 eV for 29 (18%), by 1.12 eV at most, and only a higher one for 25. It found one for 1 of the 2 that had none.", "In 14 random cases with no spin in the narrower cells, VASP's r²SCAN+rVV10 gave the saddles' heights over their two ends within 0.008 eV of this program's on average (1.0% of their mean size), and 0.04 eV at worst."], "outcome": "The top is a saddle that was converged on DFT's forces, with a negative curvature along its mode. DFT relaxations from its two sides gave the structures before and after it. Those could stop at 0.05 eV/Å, so either may be a shelf and no true minimum.", "top_above_the_reactants_eV": {"covered": {"rev-vdW-DF2": 0.38, "r²SCAN+rVV10": 0.36, "optB88-vdW": 0.47, "RPBE": 0.86, "range": "0.50 eV, 97% of their mean size (0.11 eV without RPBE)"}, "clean": {"rev-vdW-DF2": 0.48, "r²SCAN+rVV10": 0.48, "optB88-vdW": 0.48, "RPBE": 0.44}}, "top_above_the_free_molecule_eV": {"covered": {"rev-vdW-DF2": -2.73, "r²SCAN+rVV10": -3.34, "optB88-vdW": -2.53, "RPBE": -0.25, "range": "3.09 eV, 140% of their mean size (0.81 eV without RPBE)", "signs": "agree"}, "clean": {"rev-vdW-DF2": -4.08, "r²SCAN+rVV10": -4.8, "optB88-vdW": -3.93, "RPBE": -1.77}}, "rise_of_the_top_from_the_clean_face_eV": {"rev-vdW-DF2": 1.35, "r²SCAN+rVV10": 1.46, "optB88-vdW": 1.4, "RPBE": 1.52, "range": "0.17 eV, 12% of their mean size (0.11 eV without RPBE)", "signs": "agree"}, "entrance": "PET-MAD pressed the molecule through the layer onto the slab and lifted it off in several ways, and DFT relaxed only the highest point of the lowest one or two, with the height of its centre held and springs that keep its bonds from stretching far, which can raise it. A point whose layer then moved by over 0.8 Å is passed over, so the easiest way in may be lower. It lay 3.6 Å from the slab, and at -0.34 eV against the free molecule in rev-vdW-DF2. So no clear barrier over the gas was seen, but the potential may hide one further in.", "rates": {"about": "By transition-state theory, at kT/h over the highest in free energy of the top and the two sides, with no tunnelling, diffusion or count of equivalent paths. Where two fragments meet, a constant is per site, and is to be multiplied by both coverages. The adsorbate's atoms vibrate harmonically on a rigid slab, with imaginary modes and those under 50 cm⁻¹ raised to that, which understates the entropy of what is loosely bound. They leave out the layer's own vibrations and the entropy of its arrangements. The products apart have no energy here, so no rise to them is counted.", "°C": [200, 300, 400], "forward": {"rev-vdW-DF2_zero_point_change_to_the_top_eV": -0.03, "rev-vdW-DF2_prefactor_over_the_top_at_300_°C_per_s": "1.4e+12", "log10_rate_constant_per_s": {"rev-vdW-DF2": [8.4, 9.1, 9.6], "r²SCAN+rVV10": [8.6, 9.3, 9.7], "optB88-vdW": [7.4, 8.3, 8.9], "RPBE": [3.2, 4.8, 5.9], "range": [5.4, 4.5, 3.8], "range_without_RPBE": [1.2, 1.0, 0.8]}}, "from_the_gas": {"about": "Of an ideal gas that is trapped at every collision, and then either leaves or takes this step, on 15 sites a nm². It assumes a free way to where the path begins, which may be a ready hole in the layer, so the real chance may be orders of magnitude lower.", "collisions_per_site_and_s_at_10_Pa": [4500.0, 4100.0, 3800.0], "log10_chance_per_collision_if_the_way_in_is_free": {"rev-vdW-DF2": [0.0, 0.0, 0.0], "r²SCAN+rVV10": [0.0, 0.0, 0.0], "optB88-vdW": [0.0, 0.0, 0.0], "RPBE": [-4.6, -4.9, -5.2], "range": [4.6, 4.9, 5.2], "range_without_RPBE": [0.0, 0.0, 0.0]}}}, "in_rev-vdW-DF2": {"apart": {"Ir(CH2CHCH2)(CO)3*": "Ir to 3 Ir; C to 1 Ir (×4)"}, "along_the_path": {"before": {"eV_against_the_top_on_the_structures_mesh": -0.05, "parting_Ir1–C2_Å": 2.29, "bonded": "Ir to 5 Ir; C to 1 Ir (×4)"}, "top": {"eV_against_the_top_on_the_structures_mesh": 0.0, "parting_Ir1–C2_Å": 2.59, "bonded": "Ir to 5 Ir; C to 1 Ir (×4)"}, "after": {"eV_against_the_top_on_the_structures_mesh": -1.61, "parting_Ir1–C2_Å": 3.84, "bonded": "Ir to 5 Ir; C to 1 Ir (×5)"}}, "at_the_top": {"bonds_to_the_slab_Å": {"Ir1–Ir(s)": [2.73, 2.73, 2.83, 2.84, 2.92], "C5–Ir(s)": [2.19], "C7–Ir(s)": [2.16], "C10–Ir(s)": [2.06], "C12–Ir(s)": [2.0]}, "own_bonds_Å": {"C2–C5": 1.46, "C5–C7": 1.5, "Ir1–C10": 2.07, "C10–O11": 1.18, "Ir1–C12": 2.1, "C12–O13": 1.18, "Ir1–C14": 1.89, "C14–O15": 1.15}, "bader_charge_e": -0.38, "bader_charges_e": {"Ir1": 0.32, "C2": -0.08, "C5": -0.09, "C7": -0.11, "C10": 0.81, "O11": -1.09, "C12": 0.8, "O13": -1.08, "C14": 0.96, "O15": -1.09}, "work_function_eV": {"the_layer_alone": 5.71, "with_it": 5.41}, "wavenumbers_cm-1": "132i 49 64 77 81 89 109 121 154 191 204 213 269 295 361 381 386 393 403 420 435 472 487 506 543 681 735 815 891 950 997 1034 1109 1153 1315 1389 1416 1764 1782 2001 2950 2983 3018 3039 3130", "to_the_nearest_spectators_Å": ["O11–H(l) 3.20", "O13–H(l) 3.27", "H9–H(l) 3.28"], "structure_Å": "Ir1 0.00 0.00 1.01; C2 -2.01 -0.03 2.65; H3 -1.56 0.68 3.35; H4 -1.94 -1.07 2.97; C5 -3.23 0.40 1.97; H6 -3.63 1.34 2.36; C7 -4.26 -0.60 1.53; H8 -4.12 -1.60 1.96; H9 -5.28 -0.24 1.73; C10 -0.84 1.87 1.26; O11 -0.65 2.80 1.97; C12 -0.38 -2.01 1.51; O13 0.00 -2.72 2.37; C14 1.39 0.21 2.27; O15 2.17 0.31 3.11; Ir(s) -0.09 1.41 -1.46; Ir(s) 0.46 -1.30 -1.46; Ir(s) 2.30 0.49 -0.71; Ir(s) -2.33 1.06 0.09; Ir(s) -1.72 -1.88 0.02; Ir(s) -4.19 -0.83 -0.62; H(l) -2.68 5.09 1.06; H(l) -0.48 -5.68 1.04; H(l) -8.17 -1.65 1.09"}}, "doubts": ["Some of these results are doubtful; see the notes after them."], "notes_on_the_results": {"doubts": ["In rev-vdW-DF2 4 of 7 starts of Ir(CH2CHCH2)(CO)3* didn't stay as they were. The lowest of those became Ir(CH2CHCH2)(CO)2* + CO*, 0.32 eV below the given state, which may be short-lived.", "On PET-MAD 21 of 56 starts of Ir(CH2CHCH2)(CO)3* broke up, so it may split where it reaches the slab, as most of those starts put it in a ready hole in the layer. Its state is only the lowest that stayed whole.", "In rev-vdW-DF2 2 of 6 starts of Ir(CH2CHCH2)(CO)3* on the clean face didn't stay as they were. The lowest of those became Ir(CH2CHCH2)(CO)* + 2 CO*, 1.50 eV below the given state, which may be short-lived.", "On PET-MAD 45 of 112 starts of Ir(CH2CHCH2)(CO)3* on the clean face broke up, so it may split as it lands. Its state is only the lowest that stayed whole."]}, "run_times": ["a search for a fragment's layers with the learned potential PET-MAD (163 atoms): 3,599 s on 16 vCPUs (AMD EPYC).", "anneals by molecular dynamics, and relaxations with a learned potential, and not DFT (130 atoms): 64 s on one shared H100.", "relaxations with a learned potential, and not DFT (130 atoms): 1 s on one shared H100.", "rev-vdW-DF2 relaxation of a slab in our DFT code, 4 runs (130 atoms): 131 to 173 s each on 16 vCPUs (AMD EPYC).", "rev-vdW-DF2 single point on a slab in our DFT code, with a search for lower electronic states, 4 runs (130 to 145 atoms): 123 to 670 s each on 16 vCPUs (AMD EPYC, Intel Xeon).", "a search for a fragment's poses with the learned potential PET-MAD (135 atoms): 3,996 s on 16 vCPUs (Intel Xeon).", "a search for a step's saddles with the learned potential PET-MAD, 3 runs (135 to 145 atoms): 3,269 to 5,779 s each on 16 vCPUs (Intel Xeon).", "a search for a fragment's poses among spectators with the learned potential PET-MAD (145 atoms): 2,042 s on 16 vCPUs (Intel Xeon).", "rev-vdW-DF2 search for a saddle and its ends in our DFT code, with the learned potential PET-MAD choosing the steps, 2 runs (145 atoms): 1,446 to 4,876 s each on 16 vCPUs (AMD EPYC, Intel Xeon).", "r²SCAN+rVV10 single point on a slab in our DFT code, with a search for lower electronic states, 2 runs (130 to 145 atoms): 235 to 269 s each on 16 vCPUs (AMD EPYC).", "optB88-vdW single point on a slab in our DFT code, with a search for lower electronic states, 2 runs (130 to 145 atoms): 80 to 131 s each on 16 vCPUs (AMD EPYC).", "RPBE single point on a slab in our DFT code, with a search for lower electronic states, 2 runs (130 to 145 atoms): 65 to 115 s each on 16 vCPUs (AMD EPYC, Intel Xeon).", "rev-vdW-DF2 force constants of an adsorbate by finite differences in our DFT code, 3 runs (145 atoms): 1,367 to 1,416 s each on 16 vCPUs (AMD EPYC)."]}